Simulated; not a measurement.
{"formula": "CsLa(CO3)2", "space_group": "C2/c", "property": "band gap under pressure", "method": {"name": "r²SCAN, from cells of slightly less and more volume with the shape and atoms relaxed, at 0 K", "program": "dft", "known_error": "In our tests of r²SCAN on nine mostly stiff crystals without moments, the gap's dE/d ln V was on average 1.0 eV from the measured one and its dE/dP 7 meV per GPa, though a soft crystal's error per GPa can be many times that."}, "notes": ["The remaining notes are on the crystal's structure and ground state.", "The gap in r²SCAN is typically 20 to 30% too narrow, by our tests."], "caution": "The crystal's structure or ground state is in some doubt; see the notes after the results.", "structure": {"cell": {"a": 9.294, "b": 9.745, "c": 7.517, "beta": 111.71}, "sites": [["Cs", "4e", 0, 0.1088, 0.25], ["La", "4e", 0, 0.604, 0.25], ["C", "8f", 0.2236, 0.3809, 0.2483], ["O", "8f", 0.0896, 0.3838, 0.1069], ["O", "8f", 0.1775, 0.2123, 0.7398], ["O", "8f", 0.2499, 0.0246, 0.6247]], "relaxed_in": "r²SCAN", "starting_structure": "a calculated one from the Alexandria database"}, "values": {"gap_slope_with_pressure_meV_per_GPa": 70.7, "gap_slope_with_log_volume_eV": -3.26, "least_direct_gap_slope_with_log_volume_eV": -3.26, "hydrostatic_bulk_modulus_GPa": 46.2}, "ground_state": {"method": "r²SCAN", "program": "dft", "energy_above_hull_meV_per_atom": 7, "band_gap_eV": 4.83, "magnetic_order": "none"}, "notes_on_the_results": {"notes": ["With 2% less and more volume (steps of 0.02 in ln V), and the shape and atoms relaxed, the pressure changes by +0.96 and −0.89 GPa, which is a bulk modulus of 46.2 GPa. Each 1% of volume changes a by 0.18%, b by 0.19% and c by 0.71%, and the angles too.", "The r²SCAN gap changes by +65 meV when squeezed and by −66 meV when stretched, so dE/d ln V is −3.26 eV and dE/dP is 70.7 meV per GPa.", "The gap stays direct, so the least direct gap has nearly the same slope.", "The remaining notes are on the crystal's structure and ground state.", "The crystal lies 7 meV per atom above another structure of this formula, one built by analogy with a form of CsPrC₂O₆, in space group P-1."]}, "run_times": {"this_property": ["r²SCAN relaxation in a fixed cell, 9 runs (20 atoms, 144 k-points): from 8 s (1 step) to 50 s (5 steps) on 16 vCPUs, summing to 3.3 min.", "r²SCAN single point with band energies, 3 runs (20 atoms, 36 k-points, bands at 56 k-points): 4 to 5 s each on 16 vCPUs (AMD EPYC), summing to 14 s.", "Together these used 56 vCPU-minutes."]}}